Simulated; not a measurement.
{"formula": "In4Br7", "space_group": "C2/c", "property": "band gap", "method": {"name": "HSE06, without phonons or spin–orbit coupling, but for the values that name the coupling", "program": "dft", "known_error": "In our tests on 31 oxides and halides of Zn, Cd, Ga, In, Ge, Sn or Sb, HSE06's gap was nearly always narrower than the measured one, by 0.55 eV on average."}, "notes": ["HSE06's band edges were sought on its k-mesh, at points where the ground state's bands lie at or near their edges, and where its own levels pointed to a narrower gap. So a place that symmetry doesn't fix is usually taken from those bands, and is only rough.", "Coordinates of k are in the reciprocal axes of the conventional cell."], "values": {"band_gap_eV": 2.83, "gap_type": "indirect", "valence_top_at": "near k = (0.5, 0, −0.33)", "conduction_bottom_at": "Γ", "least_direct_gap_eV": 2.87, "least_direct_gap_at": "Γ", "band_gap_with_spin_orbit_eV": 2.81}, "structure": {"cell": {"a": 13.104, "b": 7.484, "c": 30.871, "beta": 98.24}, "sites": [["In", "4c", 0.25, 0.25, 0], ["In", "4e", 0, 0.1934, 0.25], ["In", "8f", 0.0734, 0.2491, 0.4715], ["In", "8f", 0.1404, 0.2244, 0.6829], ["In", "8f", 0.2102, 0.2444, 0.8734], ["Br", "8f", 0.0156, 0.0109, 0.1492], ["Br", "8f", 0.0682, 0.3028, 0.9493], ["Br", "8f", 0.0738, 0.4696, 0.1626], ["Br", "8f", 0.1579, 0.1602, 0.7643], ["Br", "8f", 0.1589, 0.0257, 0.05], ["Br", "8f", 0.1851, 0.32, 0.34], ["Br", "8f", 0.2091, 0.4725, 0.5506]], "relaxed_in": "r²SCAN+rVV10", "starting_structure": "a calculated one from the Materials Project"}, "ground_state": {"method": "r²SCAN+rVV10", "program": "dft", "energy_above_hull_meV_per_atom": 28, "band_gap_eV": 2.33, "magnetic_order": "none"}, "notes_on_the_results": {"notes": ["At their nearest, the two edges' k-points lie 0.24 Å⁻¹ apart.", "The gap with spin–orbit coupling is HSE06's, less the 0.02 eV that the coupling takes from the gap in r²SCAN on this structure."]}, "run_times": {"this_property": ["HSE06 single point with band energies (44 atoms, 9 k-points, bands at 1 k-point): 42 s on 32 vCPUs (AMD EPYC).", "r²SCAN single point, 2 runs (44 atoms): 8 s (9 k-points) and 19 s (30 k-points) on 16 vCPUs (AMD EPYC).", "r²SCAN single point with band energies, 3 runs (44 atoms, 9 k-points): from 15 s (bands at 11 k-points) to 28 s (bands at 32 k-points) on 16 vCPUs (AMD EPYC), summing to 70 s.", "r²SCAN+SOC single point with band energies (44 atoms, 9 k-points, with a search for the band edges over many further k-points): 76 s on 16 vCPUs (AMD EPYC).", "Together these used 69 vCPU-minutes.", "Of these, the runs added for a study of the band edges with spin–orbit coupling (methods run: r²SCAN, r²SCAN+SOC) used 46 vCPU-minutes.", "A calculation may also rest on runs that weren't added for it."]}}